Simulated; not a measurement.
{"formula": "Rb2AgAsS4", "space_group": "P-1", "property": "lattice thermal conductivity", "of": {"temperature_K": 600}, "method": {"name": "the phonons' Boltzmann equation with three-phonon, four-phonon and isotope scattering, and wave-like tunnelling between branches, on forces from r²SCAN+rVV10", "program": "The DFT code, phono3py 4.13 and FourPhonon 1.3, with our own scripts for the force constants", "known_error": "In our tests near 300 K, some in PBEsol, crystals that were too anharmonic for this method or had imaginary modes came out at 0.3 to 4 times the measured value."}, "notes": ["The crystal is taken as perfectly ordered, and any mixing of its elements on one kind of site, as in a solid solution, would usually lower the conductivity, and greatly if their masses differ widely.", "An element's sites are numbered in the order in which the structure lists them.", "Wavevectors q are in the reciprocal axes of the conventional cell.", "The remaining notes are on the crystal's structure and ground state.", "r²SCAN+rVV10 puts Cu's and Ag's filled d levels too high, so such a compound's gap is typically 0.6 to 1.1 eV too narrow, and can close."], "caution": "Some of these results are doubtful; see the notes after them.", "values": {"conductivity_W_per_m_K": null}, "structure": {"cell": {"a": 6.708, "b": 6.953, "c": 10.945, "alpha": 94.98, "beta": 108.74, "gamma": 111.09}, "sites": [["Rb", "2i", 0.0578, 0.0174, 0.306], ["Rb", "2i", 0.3472, 0.7324, 0.1023], ["Ag", "2i", 0.3017, 0.5985, 0.4159], ["As", "2i", 0.3629, 0.6442, 0.7357], ["S", "2i", 0.055, 0.5637, 0.785], ["S", "2i", 0.3295, 0.224, 0.086], ["S", "2i", 0.3311, 0.3549, 0.6188], ["S", "2i", 0.3759, 0.877, 0.614]], "relaxed_in": "r²SCAN+rVV10", "starting_structure": "a calculated one from the Open Quantum Materials Database"}, "ground_state": {"method": "r²SCAN+rVV10", "program": "dft", "energy_above_hull_meV_per_atom": 0, "magnetic_order": "none"}, "notes_on_the_results": {"notes": ["The conductivity isn't settled, since in displacements as large as thermal motion's at 600 K the cubic forces are 31.9% of the harmonic ones, and we trust force constants of the lattice at rest only up to 30%. The fitted force constants give no imaginary phonon.", "Its phonons' widths are on average 21.7% of their frequencies, counting none as over 100%, where we trust this perturbation theory only up to 8%. Without four-phonon scattering, whose calculated rates are unsure once they are so high, the mean width would be 11.5%. The solution itself came to 0.29 W/(m K), as a mean over directions. That and the figures below may be far off, and count as no values. In our tests, crystals that were too anharmonic mostly came out at 0.4 to 0.9 times their measured conductivities, but CuI at 4 times. The force constants were fitted to the forces in 142 randomly displaced supercells, with Born charges found by perturbation theory with r²SCAN.", "By direction, the solution came to 0.31 W/(m K) along a, 0.27 along b and 0.30 along c, and its principal values are 0.26, 0.29 and 0.32. The lowest lies 23° from b.", "The heat capacity is 1.48 MJ/(m³ K). In displacements as large as classical thermal motion's, the cubic forces are 32% of the harmonic ones. The strongest bonds set that figure, which says little of a loosely held atom. Over all the modes, most of which carry little heat, the phonons' widths are on average 21.7% of their frequencies, and would be 11.5% without four-phonon scattering. Four-phonon collisions make 40% of the scattering of those that carry the heat.", "Half of the heat is carried by phonons below 21 cm⁻¹, and nine tenths below 98, in a spectrum that reaches 432 and whose widest gap runs from 271 to 369. Half is carried by free paths of over 3.9 nm, in modes that hold 0.39% of the heat capacity. Half is carried by phonons that are faster than 1.5 km/s, and half by those that live longer than 2.3 ps. These medians follow whichever modes still carry the heat, so more scattering can raise them.", "By frequency, in steps of 50 cm⁻¹ from zero, the shares of the heat are 78, 12, 2, 0, 0, 0, 0, 2 and 5%. By branch, counted from the lowest at each wavevector, the first 6 carry 25, 28, 18, 3, 1 and 1%, and the other 42 together 24%.", "These are the 8 modes with the largest shares of the heat on this mesh of 405 wavevectors, each with its number of equivalent wavevectors, its frequency, speed and lifetime, and their joint share: branch 2 at q = (0, 1/9, 0), ×2, 9 cm⁻¹, 2.1 km/s, 11 ps, 3.9%; branch 3 at q = (1/9, 0, −1/9), ×2, 21 cm⁻¹, 3.3 km/s, 3.8 ps, 3.4%; branch 1 at q = (0, 1/9, 0), ×2, 9 cm⁻¹, 1.5 km/s, 16 ps, 3.0%; branch 2 at q = (1/9, 0, −1/9), ×2, 9 cm⁻¹, 1.6 km/s, 14 ps, 2.9%; branch 1 at q = (0, 0, 1/5), ×2, 9 cm⁻¹, 1.5 km/s, 12 ps, 2.5%; branch 3 at q = (1/9, 0, 4/45), ×2, 22 cm⁻¹, 2.8 km/s, 4.0 ps, 2.5%; branch 2 at q = (1/9, −1/9, 4/45), ×2, 15 cm⁻¹, 2.0 km/s, 6.1 ps, 2.3%; branch 3 at q = (0, 0, 1/5), ×2, 20 cm⁻¹, 2.8 km/s, 3.1 ps, 2.2%. The modes nearest Γ also stand for the longer waves that the mesh misses, so their shares, and those of the lowest frequencies, depend on the mesh. The four-phonon rates are sampled at random, so the lifetime and share of a mode that is scattered mostly that way can be far off.", "It would be 28% higher without four-phonon scattering, the same with one isotope of each element, and the same by relaxation times. Tunnelling between modes gives 66% of it, or 0.19 W/(m K), which is left out of the shares of the heat above. Our own correction for the longest sound waves, which phono3py's mesh samples poorly, gives 6% of the conductivity. In grains of 100 nm, whose walls scatter every phonon, it is 0.28 W/(m K), or 97% as much. That includes 0.19 W/(m K) of tunnelling, which was calculated again with the walls' scattering added to the modes' widths. Of the heat in those grains, tunnelling aside, half is carried below 22 cm⁻¹ and nine tenths below 109, and the lowest three branches carry 68%. With tunnelling, the conductivity within such a grain is 0.30 W/(m K) along a, 0.26 along b and 0.29 along c. Tunnelling isn't calculated again for the mean values without four-phonon scattering and with one isotope of each element, but is held at 0.19 W/(m K).", "By the fitted force constants, the lowest optical mode at Γ is 30 cm⁻¹, with 38% of its kinetic energy on Ag, 30% on Rb (20% on Rb1), 20% on S and 13% on As; and the lowest mode of the waves that double the cell, at q = (0, 0, 1/2), is 19 cm⁻¹, moving the atoms mostly along b, with 32% of its kinetic energy on Ag, 31% on Rb (18% on Rb1 and 13% on Rb2), 23% on S and 13% on As. Under 40 cm⁻¹ the fit can be off by tens of cm⁻¹, and can hide a weak instability. A mode can be low because its atoms are heavy, so these shares needn't show which atom is held most loosely.", "At 600 K its phonons are strongly damped. Heat then also shifts their frequencies, which is left out, and can change the value by a third or more.", "A separate calculation of its harmonic spectrum, by frozen waves, found no imaginary mode at its own wavevectors."]}, "run_times": {"this_property": ["Drawing of randomly displaced supercells: 2 s on 4 vCPUs (Intel Xeon).", "r²SCAN+rVV10 single point, 146 runs: from 6 s (48 atoms, 6 k-points) to 1.7 min (80 atoms, 12 k-points) on 16 vCPUs, summing to 46 min.", "r²SCAN DFPT permittivity and Born charges with their ground state (16 atoms, 40 k-points, further k-points of its own for the field's response): 42 s on 16 vCPUs (AMD EPYC).", "phono3py and FourPhonon, phonon Boltzmann transport with three-phonon scattering and randomly sampled four-phonon processes, after a fit of force constants to given forces (16 atoms, 405 three-phonon q-points): 11 min on 16 vCPUs (AMD EPYC).", "Together these used 15 vCPU-hours."]}}